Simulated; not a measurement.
{"formula": "BaRh2(P2O7)2", "space_group": "P-1", "property": "spin–orbit splittings at the band edges", "method": {"name": "r²SCAN with spin–orbit coupling", "program": "dft", "known_error": "In our tests on 11 semiconductors with no atom heavier than tellurium, r²SCAN's split-off energies were typically 5% under the measured ones (in Carrier and Wei, arXiv:cond-mat/0403409), while its gaps are usually too narrow, and its spin splittings have had only one test against measurement (Sakano et al., arXiv:1205.3005)."}, "notes": ["The bands, and so the gap, were made self-consistent with spin–orbit coupling, with no atom moved.", "The crystal has an inversion, which with time reversal keeps every level twofold, so no band's spins are split.", "Coordinates of k are in the reciprocal axes of the conventional cell.", "The remaining notes are on the crystal's structure and ground state.", "In our tests on compounds of Rh, Ir, Pd, Pt or Au with oxygen or a halogen, the gap in r²SCAN was typically 30 to 50% narrower than HSE06's, which may itself be too wide."], "structure": {"cell": {"a": 6.181, "b": 6.226, "c": 7.775, "alpha": 97.14, "beta": 101.07, "gamma": 105.72}, "sites": [["Ba", "1a", 0, 0, 0], ["Rh", "2i", 0.3714, 0.6926, 0.2244], ["P", "2i", 0.18, 0.4563, 0.8012], ["P", "2i", 0.4788, 0.2486, 0.3346], ["O", "2i", 0.0658, 0.6966, 0.28], ["O", "2i", 0.2029, 0.6387, 0.9602], ["O", "2i", 0.264, 0.5918, 0.6518], ["O", "2i", 0.3076, 0.3603, 0.2383], ["O", "2i", 0.3262, 0.2988, 0.8442], ["O", "2i", 0.4329, 0.026, 0.2063], ["O", "2i", 0.454, 0.224, 0.5195]], "relaxed_in": "r²SCAN", "starting_structure": "a guess, made by putting other elements into another crystal's structure, and relaxing or resizing it with learned potentials"}, "values": {"r²SCAN_gap_without_the_coupling_eV": 2.12, "r²SCAN_gap_with_the_coupling_eV": 2.12, "valence_top_at": "near k = (0.25, 0, 0)", "conduction_bottom_at": "zone-boundary point k = (0.5, 0, −0.5)", "valence_spin_splitting_meV": 0, "valence_spin_splitting_coefficient_α_eV_Å": 0, "conduction_spin_splitting_meV": 0, "conduction_spin_splitting_coefficient_α_eV_Å": 0}, "ground_state": {"method": "r²SCAN", "program": "dft", "energy_above_hull_meV_per_atom": 0, "magnetic_order": "none"}, "notes_on_the_results": {"notes": ["Without the coupling, neither edge is a threefold level that lies clear of the other bands, so no split-off energy is given."]}, "run_times": {"this_property": ["r²SCAN+SOC single point with band energies (21 atoms, 45 k-points, with a search for the band edges over many further k-points): 33 s on 16 vCPUs (AMD EPYC)."]}}